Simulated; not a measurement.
{"fragment": "Al(C2H5)Br", "formula": "AlC2H5Br", "face": "D0₂₃-ZrAl₃(110)", "about": "Part of a network of reactions for the thermal atomic layer deposition of ZrAl3 on itself. The slab was cut from the crystal at rev-vdW-DF2's lattice (a = 4.007, c = 17.296 Å), and is 8.6 Å thick, with its lowest 57% of atoms held and Al outermost. In rev-vdW-DF2 it had the lowest surface energy of 26 endings of 5 low-index faces that aren't polar, each in its smallest cell, at chemical potentials midway between those of the film's equilibria with its two neighbouring solids. In rev-vdW-DF2's tests of this slab with Cl, CO and an adatom, a finer k-mesh than the energies' moved an energy of adsorption by up to 0.03 eV (1.9%), a wider cell (where the site was the same) by 0.01 eV (0.7%), and more held layers by 0.05 eV (3.6%), where the percentages are of those energies' mean size. The film is taken to be this form of the crystal, though it may grow in another, or be amorphous.", "method": "Plane-wave PAW DFT. rev-vdW-DF2 made the structures and vibrations, from starts that learned potentials proposed, and r²SCAN+rVV10, optB88-vdW and RPBE are single points on those structures. optB88-vdW is close kin to rev-vdW-DF2, so their agreement shows little, and RPBE has no dispersion, so it binds large fragments too weakly. A star marks what is adsorbed. Each fragment is alone in its cell on a clean face, where a film that grows is crowded and rough. Energies are electronic, with no zero-point energy unless they say so. The slab is Al66Zr18, with its lowest 48 atoms held, in a cell of 1.47 nm² by 27.5 Å, with a dipole correction. Its k-mesh is 2×2 shifted for structures and 3×3 shifted for energies, which are extrapolated from a Gaussian smearing of 0.2 eV. Each energy had a search for lower electronic states. rev-vdW-DF2's also tested for a magnet, and the other methods have spin only where it found one. Free molecules and solids were relaxed in rev-vdW-DF2 too, in cells and meshes of their own, and each method has one cutoff for them and the slab. Atoms count as bonded within 1.22 times the sum of their covalent radii plus 0.1 Å, and hollows of different stacking aren't told apart. Wavenumbers are with the slab held still, so by the reduced mass the stretch of a bond to one of its atoms is too low, by up to about half where that atom is much the lighter.", "search": "The learned potential PET-MAD relaxed 112 starts, which were made by docking it at random sites. It then tried 64 changes to the lowest. Another learned potential relaxed 144 more starts. DFT relaxed 5 of the proposed structures.", "known_errors": ["Against 9 binding energies of H, O and small molecules on Ru, Rh and Ir, derived from measurements, the mean absolute error was 0.33 eV (29% of the mean size) in rev-vdW-DF2, 0.49 (43%) in r²SCAN+rVV10, 0.33 (29%) in optB88-vdW and 0.29 (25%) in RPBE. In rev-vdW-DF2, all of them were too strong. RPBE's error is mostly that of NH₃ and two alkanes, which it binds too weakly or not at all. In rev-vdW-DF2, 7 differences between them of over 0.2 eV (0.61 on average) were 25% off, and 100% had the right sign. So rev-vdW-DF2 missed our pass mark (0.2 eV and 25%, with differences under 50% off and 85% right in sign). Trends between faces are barely tested. No measured case had a halogen, a precursor or a large ligand, or was on Mo or a compound.", "In all 26 whole reactions that were checked against tabulated enthalpies (of metal halides, carbonyls and RuO₄), all four methods put the way from the gaseous precursor to the film too far uphill, by a mean 1.6 to 1.9 eV a molecule (47% to 57% of the mean size). Their spread doesn't show this error, and how it's shared among the steps is unknown.", "A random 75 early fragments were searched again, about three times as hard and from another seed. In rev-vdW-DF2 that found a state over 0.1 eV lower (3% of a mean formation energy) in 6 of them, by at most 0.8 eV. The larger ones among them had had about 50 to 65 starts on PET-MAD, where later ones have 112."], "first_starts_that_became_something_else_on_PET-MAD": {"Al(C2H5)* + Br*": 12, "AlBr* + C2H5*": 3}, "formation_energy_eV": {"reaction": "Al(solid) + HBr(g) + 2 CH4(g) → Al(C2H5)Br* + 2 H2(g)", "rev-vdW-DF2": -0.99, "r²SCAN+rVV10": -0.92, "optB88-vdW": -1.14, "RPBE": -0.18, "range": "0.96 eV, 119% of their mean size (0.22 eV without RPBE)", "signs": "agree"}, "in_rev-vdW-DF2": {"bonded": "Al to 4 Al and 1 Zr; Br to 1 Al", "bonds_to_the_slab_Å": {"Al1–Zr(s)": [2.8], "Al1–Al(s)": [2.86, 2.97, 3.03, 3.15], "Br2–Al(s)": [2.54]}, "own_bonds_Å": {"Al1–Br2": 2.59, "Al1–C3": 1.99, "C3–H4": 1.11, "C3–H5": 1.1, "C3–C6": 1.54, "C6–H7": 1.1, "C6–H8": 1.1, "C6–H9": 1.1}, "bader_charge_e": -0.56, "bader_charges_e": {"Al1": 0.97, "Br2": -0.82, "C3": -0.66, "H4": -0.02, "H5": -0.0, "C6": 0.03, "H7": -0.03, "H8": -0.01, "H9": -0.01}, "work_function_eV": {"clean": 4.21, "with_it": 4.3}, "d_band_centre_of_the_bonded_atoms_when_clean_eV": 1.24, "largest_move_of_a_slab_atom_Å": 0.09, "poses_and_their_eV_above_it_on_the_structures_mesh": [["Al to 4 Al and 1 Zr; Br to 1 Al", 0.0], ["Al to 4 Al and 1 Zr; Br to 1 Al", 0.03]], "structure_Å": "Al1 0.00 0.00 1.31; Br2 2.28 0.18 2.52; C3 -1.20 0.01 2.89; H4 -2.16 -0.46 2.61; H5 -0.75 -0.63 3.66; C6 -1.45 1.42 3.45; H7 -1.93 2.08 2.71; H8 -0.51 1.91 3.76; H9 -2.11 1.40 4.33; Zr(s) 0.19 0.07 -1.48; Al(s) 2.68 -0.40 0.08; Al(s) 0.70 -2.45 0.02; Al(s) -2.45 0.63 -0.35; Al(s) -0.39 2.68 -0.29"}, "run_times": ["a search for a fragment's poses with the learned potential PET-MAD (93 atoms): 462 s on 16 vCPUs (AMD EPYC).", "relaxations with a learned potential, and not DFT (93 atoms): 36 s on one shared H100.", "rev-vdW-DF2 relaxation of a slab, 6 runs (84 to 93 atoms): 34 to 407 s each on 16 vCPUs (AMD EPYC, Intel Xeon).", "rev-vdW-DF2 single point on a slab, with a search for lower electronic states, 3 runs (84 to 93 atoms): 20 to 1,029 s each on 16 vCPUs (AMD EPYC, Intel Xeon).", "r²SCAN+rVV10 single point on a slab, with a search for lower electronic states, 2 runs (84 to 93 atoms): 100 to 112 s each on 16 vCPUs (AMD EPYC).", "optB88-vdW single point on a slab, with a search for lower electronic states, 2 runs (84 to 93 atoms): 44 to 71 s each on 16 vCPUs (AMD EPYC).", "RPBE single point on a slab, with a search for lower electronic states, 2 runs (84 to 93 atoms): 29 to 30 s each on 16 vCPUs (AMD EPYC).", "rev-vdW-DF2 force constants of an adsorbate by finite differences in the DFT code, 2 runs (93 atoms): 323 to 1,099 s each on 16 vCPUs (AMD EPYC, Intel Xeon)."]}